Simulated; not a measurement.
{"material": "Mn₂Ga₅ on AlGaN₂(10-10)", "family": "contacts to nitride semiconductors", "design": {"semiconductor": "AlGaN2", "face": "(10-10)", "contact": "Mn2Ga5"}, "method": "Our DFT code. The contact is strained by up to 7% to fit the semiconductor's face, in up to eight orientations. For each, the learned potential PET-MAD searches where the two crystals end and how their outer atoms lie. Cells are ranked by its interface energy plus its energy for straining 1 nm of the contact. The lowest four, of those within 0.4 J/m² of the lowest, are relaxed in r²SCAN with PAW at 480 eV. Each alternates semiconductor and contact, with no vacuum and two interfaces, which are searched separately. Unless the face is polar, its barrier is the mean of the two. The electrostatic potential in the semiconductor's middle places the bulk's HSE06 band edges against r²SCAN's Fermi level, and the result is the mean over the cells. A cell's k-mesh is shifted to leave out the zone's centre and its other high-symmetry points, so that r²SCAN's narrow gap holds the Fermi level back less. VASP supplied the edges' small steps from the k-mesh to the true extrema, and the valence edge's rise by spin–orbit coupling.", "check_against_measurements": {"summary": "This method failed its comparison with measurements on such contacts. Against published electron barriers of 13 contacts on GaN and AlN, it was 1.16 eV off (root mean square), though studies of n-type and p-type layers differ by more than that among themselves. Within one study, the difference between two contacts was 1.00 eV off, which is worse than the 0.42 eV of predicting none. AlGaN₂, BN, most compounds and interface energies are unchecked. That comparison came before the search was made to favour stoichiometric faces, and a rerun of most of its cases was still worse than predicting none. The calculated gaps of GaN and AlN are 3.15 and 5.61 eV, against a measured 3.43 (Liu et al., MRS Proceedings) and 6.02 (Physical Review B 82, 075208, 2010). So these values are this method's, and aren't known to be a real contact's.", "properties": {}}, "no_result": "1 of its 1 cells gave no result, as their electrons didn't reach self-consistency, their distances or energies were impossible, or their runs were lost.", "run_times": ["structure search with the learned potential PET-MAD (233 atoms): 1,017 s on 16 vCPUs (AMD EPYC)."]}